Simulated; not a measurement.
{"material": "Rh(111) on Sc₂Si₂O₇(110) (thortveitite structure)", "family": "metal films on oxides and halides", "design": {"metal": "Rh(111)", "substrate": "Sc2Si2O7(110)"}, "interface": "Rh(111) on Sc₂Si₂O₇(110) (thortveitite structure)", "metal_structure": "fcc", "model": "A clean film on a clean face, at 0 K. It is strained to a common cell with at least six of its atoms to a layer, and never to a smaller one or a multiple of that, even where the two lattices match, so it usually meets the face at many different sites. The work of adhesion is the work to part them, or twice the metal's surface energy if that is less. The contact angle follows from it by the Young–Dupré equation.", "method": "r²SCAN+rVV10 with PAW at 450 eV, in the DFT code. The learned potential PET-MAD searched for the face's reconstruction and the film's placing, and DFT relaxed the lowest that it found, with the ceramic's lower half held and the film's outer layers rigid. There is no dipole correction. Each material's crystal and surface energy, and an insulator's band edges, were calculated once beforehand, and aren't among this design's timed runs.", "check_against_measurements": {"summary": "The work of adhesion was compared with published wetting, mostly read at second hand (Harding 1970, Ogino 1973, Li 1992, Gladkikh 2015, and others). Nearly all is of liquid drops, whose works were divided by 0.78, the median ratio of the liquids' measured tensions to the calculated surface energies. On 46 pairs, changes were 0.73 J/m² off, against 0.84 for predicting none, but changes of substrate alone were no better than predicting none, and Fe, Co and Ni on silica came out about 1 J/m² too low. So the least change is supported only for a change of metal. A single contact angle, fitted to all pairs, does better, at 0.60. Pairs that reacted in the laboratory were left out, though some are allowed here, such as Ti on MgO. The angle was not scored, and the height and the barrier are unchecked. Three pairs that were found later, on Y₂O₃ and BaTiO₃, were missed by 0.4 to 0.6 J/m², and leave those figures nearly as they are. Only 16 of the listed crystals were compared, so the rest are unchecked, as are films of Sb, Bi and compounds.", "properties": {"work of adhesion": {"bar": "missed, with an error in a change of 0.73 J/m² where at most 0.45 was allowed, and 73% of signs right where 80% were needed", "least_change_taken_as_resolved": "0.8 J/m²"}}, "failed": {"a work of adhesion's change between two substrates": "an error in a change of 0.68 J/m², against a bar of 0.45 and 0.60 for predicting no change"}}, "work_of_adhesion_J_per_m2": 1.12, "work_to_part_J_per_m2": 1.12, "work_to_part_before_sides_relax_J_per_m2": 1.39, "work_to_part_by_PET_MAD_J_per_m2": 0.71, "given_back_as_sides_relax_J_per_m2": {"film": 0.06, "ceramic": 0.21}, "contact_angle_degrees": 125, "metal_surface_energy_J_per_m2": 2.67, "ceramic_surface_energy_mean_of_both_faces_J_per_m2": 1.24, "first_layer_above_highest_ceramic_atom_angstrom": 2.05, "first_layer_to_nearest_ceramic_atom": {"Rh–O": {"least_angstrom": 2.1, "mean_angstrom": 2.63, "film_atoms": 12, "film_atoms_near_the_least": 6, "near_means_within_angstrom": 0.35}, "Rh–Sc": {"least_angstrom": 2.75, "mean_angstrom": 3.21, "film_atoms": 12, "film_atoms_near_the_least": 5, "near_means_within_angstrom": 0.35}, "Rh–Si": {"least_angstrom": 3.18, "mean_angstrom": 3.56, "film_atoms": 12, "film_atoms_near_the_least": 7, "near_means_within_angstrom": 0.35}}, "in_the_top_angstrom_of_a_cell_of_the_bare_face": "2 O, 1 Sc and 1 Si", "area_angstrom2": 74.3, "film_principal_strains": [0.0266, -0.0298], "angle_as_laid_between_film_shortest_in_plane_bond_and_face_shortest_repeat_degrees": 19.7, "k_mesh": [5, 2, 1], "electron_barrier_with_HSE06_edges_eV": 2.34, "ceramic_HSE06_gap_on_its_mesh_eV": 6.42, "barrier_range_over_the_middle_atoms_eV": 0.23, "barrier_definition": "The bulk's HSE06 conduction edge, lined up on the electrostatic potential at the slab's middle atoms, less the slab's r²SCAN+rVV10 Fermi level. The range is the span of those atoms' line-ups. That span is between single sites of a thin, relaxed slab, and isn't the mean's error. In 173 test designs the innermost atoms alone moved the mean by at most about 0.25 eV.", "bulk_HSE06_and_r2SCAN_edges_seconds_on_16_CPUs": 15, "crystals": ["Sc₂Si₂O₇ is indexed in C2/m, with a = 6.503 Å, b = 8.477 Å, c = 4.677 Å, β = 102.8°, as DFT relaxed it. It started from the Crystallography Open Database's entry 1528085, which PET-MAD relaxed first."], "structure_relaxed_by_PET_MAD": {"cell_angstrom": [[-0.718, 5.293, 0.0], [-14.03, 0.0, 0.0], [0.0, 0.0, 28.873]], "elements": ["O", "O", "O", "O", "O", "O", "Sc", "Sc", "Sc", "Si", "Si", "Si", "O", "O", "O", "O", "O", "O", "O", "O", "O", "Si", "Si", "Si", "Sc", "Sc", "Sc", "O", "O", "O", "O", "O", "O", "O", "O", "O", "O", "O", "O", "Sc", "Sc", "Sc", "Si", "Si", "Si", "O", "O", "O", "O", "O", "O", "O", "O", "O", "Si", "Si", "Si", "Sc", "Sc", "Sc", "O", "O", "O", "O", "O", "O", "Rh", "Rh", "Rh", "Rh", "Rh", "Rh", "Rh", "Rh", "Rh", "Rh", "Rh", "Rh", "Rh", "Rh", "Rh", "Rh", "Rh", "Rh", "Rh", "Rh", "Rh", "Rh", "Rh", "Rh", "Rh", "Rh", "Rh", "Rh", "Rh", "Rh", "Rh", "Rh", "Rh", "Rh", "Rh", "Rh", "Rh", "Rh", "Rh", "Rh", "Rh", "Rh", "Rh", "Rh", "Rh", "Rh", "Rh", "Rh"], "positions_angstrom": [[-7.572, 2.841, 5.71], [-2.895, 2.841, 5.71], [-12.248, 2.841, 5.71], [-4.588, 0.569, 5.5], [-13.941, 0.569, 5.5], [-9.265, 0.569, 5.5], [-6.718, 4.608, 6.15], [-2.041, 4.608, 6.15], [-11.395, 4.608, 6.15], [-8.347, 1.584, 6.372], [-3.671, 1.584, 6.372], [-13.024, 1.584, 6.372], [-7.261, 0.571, 7.137], [-2.584, 0.571, 7.137], [-11.938, 0.571, 7.137], [-9.28, 2.179, 7.575], [-4.604, 2.179, 7.575], [-13.957, 2.179, 7.575], [-6.113, 4.307, 8.031], [-1.436, 4.307, 8.031], [-10.79, 4.307, 8.031], [-5.221, 3.122, 8.72], [-0.545, 3.122, 8.72], [-9.898, 3.122, 8.72], [-6.827, 0.227, 9.165], [-2.15, 0.227, 9.165], [-11.504, 0.227, 9.165], [-8.7, 3.803, 9.593], [-4.024, 3.803, 9.593], [-13.377, 3.803, 9.593], [-6.17, 2.132, 9.595], [-1.494, 2.132, 9.595], [-10.847, 2.132, 9.595], [-8.215, 0.981, 10.62], [-3.528, 0.977, 10.645], [-12.875, 0.966, 10.633], [-6.437, 4.664, 10.776], [-1.751, 4.632, 10.742], [-11.117, 4.641, 10.755], [-7.572, 2.912, 11.076], [-2.878, 2.9, 11.081], [-12.242, 2.9, 11.094], [-9.85, 5.288, 11.539], [-5.16, 5.284, 11.568], [-14.505, 5.253, 11.535], [-8.965, 4.145, 12.289], [-4.262, 4.119, 12.28], [-13.637, 4.101, 12.296], [-5.012, 0.962, 12.735], [-0.369, 0.93, 12.668], [-9.742, 0.974, 12.669], [-7.037, 2.656, 13.073], [-2.327, 2.584, 13.124], [-11.722, 2.624, 13.124], [-6.005, 1.629, 13.819], [-1.293, 1.528, 13.836], [-10.666, 1.594, 13.83], [-8.257, 3.881, 14.229], [-3.568, 3.788, 14.212], [-12.956, 3.821, 14.277], [-9.671, 2.509, 14.726], [-5.087, 2.603, 14.743], [-0.28, 2.358, 14.792], [-6.851, 0.478, 14.563], [-2.105, 0.322, 14.552], [-11.462, 0.393, 14.576], [-12.414, 5.859, 16.752], [-9.949, 4.973, 16.898], [-21.531, 4.066, 16.909], [-19.424, 5.822, 16.918], [-16.957, 5.054, 16.738], [-14.524, 4.125, 16.888], [-12.755, 8.515, 16.886], [-10.314, 7.642, 16.813], [-21.901, 6.684, 16.816], [-19.817, 8.471, 16.806], [-17.312, 7.68, 16.885], [-14.86, 6.805, 16.816], [-13.349, 7.056, 19.0], [-10.9, 6.202, 19.014], [-22.467, 5.283, 19.055], [-20.37, 7.055, 19.043], [-17.907, 6.22, 19.037], [-15.429, 5.356, 18.985], [-12.98, 4.435, 19.015], [-11.241, 8.839, 19.048], [-22.821, 7.91, 18.972], [-19.98, 4.402, 19.023], [-18.248, 8.897, 18.955], [-15.81, 7.981, 19.058], [-14.298, 8.284, 21.185], [-11.84, 7.402, 21.185], [-9.382, 6.519, 21.185], [-21.313, 8.284, 21.185], [-18.855, 7.402, 21.185], [-16.397, 6.519, 21.185], [-13.939, 5.637, 21.185], [-11.481, 4.755, 21.185], [-9.023, 3.873, 21.185], [-20.954, 5.637, 21.185], [-18.496, 4.755, 21.185], [-16.038, 3.873, 21.185], [-12.42, 5.931, 23.373], [-9.962, 5.049, 23.373], [-21.534, 4.167, 23.373], [-19.435, 5.931, 23.373], [-16.977, 5.049, 23.373], [-14.519, 4.167, 23.373], [-12.779, 8.578, 23.373], [-10.321, 7.696, 23.373], [-21.893, 6.813, 23.373], [-19.794, 8.578, 23.373], [-17.336, 7.696, 23.373], [-14.878, 6.813, 23.373]]}, "structure_relaxed_by_DFT": {"cell_angstrom": [[-0.718, 5.293, 0.0], [-14.03, 0.0, 0.0], [0.0, 0.0, 28.873]], "elements": ["O", "O", "O", "O", "O", "O", "Sc", "Sc", "Sc", "Si", "Si", "Si", "O", "O", "O", "O", "O", "O", "O", "O", "O", "Si", "Si", "Si", "Sc", "Sc", "Sc", "O", "O", "O", "O", "O", "O", "O", "O", "O", "O", "O", "O", "Sc", "Sc", "Sc", "Si", "Si", "Si", "O", "O", "O", "O", "O", "O", "O", "O", "O", "Si", "Si", "Si", "Sc", "Sc", "Sc", "O", "O", "O", "O", "O", "O", "Rh", "Rh", "Rh", "Rh", "Rh", "Rh", "Rh", "Rh", "Rh", "Rh", "Rh", "Rh", "Rh", "Rh", "Rh", "Rh", "Rh", "Rh", "Rh", "Rh", "Rh", "Rh", "Rh", "Rh", "Rh", "Rh", "Rh", "Rh", "Rh", "Rh", "Rh", "Rh", "Rh", "Rh", "Rh", "Rh", "Rh", "Rh", "Rh", "Rh", "Rh", "Rh", "Rh", "Rh", "Rh", "Rh", "Rh", "Rh"], "positions_angstrom": [[-7.572, 2.841, 5.71], [-2.895, 2.841, 5.71], [-12.248, 2.841, 5.71], [-4.588, 0.569, 5.5], [-13.941, 0.569, 5.5], [-9.265, 0.569, 5.5], [-6.718, 4.608, 6.15], [-2.041, 4.608, 6.15], [-11.395, 4.608, 6.15], [-8.347, 1.584, 6.372], [-3.671, 1.584, 6.372], [-13.024, 1.584, 6.372], [-7.261, 0.571, 7.137], [-2.584, 0.571, 7.137], [-11.938, 0.571, 7.137], [-9.28, 2.179, 7.575], [-4.604, 2.179, 7.575], [-13.957, 2.179, 7.575], [-6.113, 4.307, 8.031], [-1.436, 4.307, 8.031], [-10.79, 4.307, 8.031], [-5.221, 3.122, 8.72], [-0.545, 3.122, 8.72], [-9.898, 3.122, 8.72], [-6.827, 0.227, 9.165], [-2.15, 0.227, 9.165], [-11.504, 0.227, 9.165], [-8.7, 3.803, 9.593], [-4.024, 3.803, 9.593], [-13.377, 3.803, 9.593], [-6.17, 2.132, 9.595], [-1.494, 2.132, 9.595], [-10.847, 2.132, 9.595], [-8.218, 0.984, 10.58], [-3.534, 0.975, 10.634], [-12.873, 0.964, 10.597], [-6.434, 4.654, 10.748], [-1.754, 4.629, 10.722], [-11.118, 4.634, 10.726], [-7.583, 2.918, 11.081], [-2.886, 2.9, 11.09], [-12.247, 2.9, 11.107], [-9.862, 5.306, 11.51], [-5.171, 5.282, 11.56], [-14.507, 5.259, 11.51], [-8.974, 4.178, 12.271], [-4.266, 4.124, 12.272], [-13.646, 4.109, 12.275], [-5.064, 0.961, 12.707], [-0.36, 0.976, 12.609], [-9.772, 1.041, 12.582], [-7.043, 2.712, 13.058], [-2.349, 2.56, 13.106], [-11.726, 2.666, 13.122], [-6.035, 1.658, 13.79], [-1.286, 1.521, 13.797], [-10.663, 1.621, 13.789], [-8.286, 3.925, 14.222], [-3.563, 3.775, 14.214], [-12.974, 3.849, 14.274], [-9.636, 2.489, 14.686], [-5.082, 2.586, 14.713], [-0.286, 2.354, 14.754], [-6.911, 0.552, 14.558], [-2.057, 0.295, 14.516], [-11.444, 0.415, 14.529], [-12.386, 5.876, 16.72], [-9.938, 4.974, 16.862], [-21.519, 4.052, 16.856], [-19.412, 5.841, 16.87], [-16.932, 5.1, 16.694], [-14.505, 4.155, 16.837], [-12.748, 8.529, 16.839], [-10.306, 7.642, 16.78], [-21.879, 6.672, 16.76], [-19.799, 8.48, 16.753], [-17.308, 7.713, 16.851], [-14.852, 6.838, 16.777], [-13.338, 7.073, 18.957], [-10.883, 6.202, 18.968], [-22.458, 5.293, 19.004], [-20.358, 7.066, 18.99], [-17.898, 6.215, 18.986], [-15.423, 5.354, 18.95], [-12.976, 4.444, 18.972], [-11.234, 8.844, 19.002], [-22.811, 7.927, 18.948], [-19.973, 4.423, 18.981], [-18.241, 8.882, 18.936], [-15.795, 7.986, 19.014], [-14.285, 8.292, 21.133], [-11.827, 7.41, 21.133], [-9.369, 6.527, 21.133], [-21.3, 8.292, 21.133], [-18.842, 7.41, 21.133], [-16.384, 6.527, 21.133], [-13.926, 5.645, 21.133], [-11.468, 4.763, 21.133], [-9.01, 3.881, 21.133], [-20.941, 5.645, 21.133], [-18.483, 4.763, 21.133], [-16.025, 3.881, 21.133], [-12.407, 5.939, 23.32], [-9.949, 5.057, 23.32], [-21.521, 4.175, 23.32], [-19.422, 5.939, 23.32], [-16.964, 5.057, 23.32], [-14.506, 4.175, 23.32], [-12.766, 8.586, 23.32], [-10.308, 7.704, 23.32], [-21.88, 6.821, 23.32], [-19.781, 8.586, 23.32], [-17.323, 7.704, 23.32], [-14.865, 6.821, 23.32]]}, "run_times": ["search of a film's placings with PET-MAD (114 atoms): 92 s on 16 vCPUs (AMD EPYC).", "r²SCAN+rVV10 relaxation of a slab, 5 runs (48 to 114 atoms): 26 to 752 s each on 16 vCPUs (AMD EPYC).", "r²SCAN+rVV10 levels of a slab (114 atoms): 96 s on 16 vCPUs (AMD EPYC)."]}